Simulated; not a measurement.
{"formula": "Au3Cd5", "space_group": "I4/mcm", "property": "plasma frequency and Fermi velocity", "method": {"name": "r²SCAN", "program": "The DFT code and BoltzTraP2 26.3.1", "known_error": "In our tests on 28 metals, its plasma frequencies missed the measured ones by 13% in the median and were mostly too high, most of all in the magnets Fe and FeSn, at 1.7 and 2.6 times the measured."}, "notes": ["BoltzTraP2 interpolated the bands from 457 irreducible k-points. The sums over the Fermi surface are at 300 K, without spin–orbit coupling. The plasma frequency is Drude's, unscreened. All electrons are taken to have one mean free path λ, which isn't calculated. Correlations that make electrons heavier are left out."], "structure": {"cell": {"a": 10.8, "c": 5.428}, "sites": [["Au", "4a", 0, 0, 0.25], ["Au", "8h", 0.165, 0.665, 0], ["Cd", "4b", 0, 0.5, 0.25], ["Cd", "16k", 0.0797, 0.2247, 0]], "relaxed_in": "r²SCAN", "starting_structure": "a measured one from the Crystallography Open Database"}, "values": {"plasma_frequency_eV": 5.17, "rms_fermi_velocity_1e5_m_per_s": 11.7, "resistivity_times_mean_free_path_1e-16_ohm_m2": 23.0, "lowest_plasma_frequency_eV": 5.15, "highest_plasma_frequency_eV": 5.19, "resistivity_times_mean_free_path_along_best_axis_1e-16_ohm_m2": 21.3, "resistivity_times_mean_free_path_along_worst_axis_1e-16_ohm_m2": 23.9}, "ground_state": {"method": "r²SCAN", "program": "dft", "energy_above_hull_meV_per_atom": 0, "magnetic_order": "none"}, "notes_on_the_results": {"notes": ["The plasma frequency is 5.15 eV in the ab plane and 5.19 along c, with a root mean square of 5.17. On their own k-mesh, these sums have 0.15 states per eV and atom at the Fermi level.", "The resistivity times λ is 23.9 × 10⁻¹⁶ Ω m² in the ab plane and 21.3 along c, with a harmonic mean of 23.0."]}, "run_times": {"this_property": ["r²SCAN single point with band energies, 7 runs (16 atoms, 160 k-points): from 11 s (bands at 42 k-points) to 69 s (bands at 320 k-points) on 16 vCPUs (AMD EPYC), summing to 4.8 min.", "BoltzTraP2, band interpolation and Boltzmann transport, 4 runs (16 atoms, 6 bands): from 8 s (42 irreducible k-points) to 14 s (457 irreducible k-points) on 4 vCPUs (AMD EPYC), summing to 47 s.", "Together these used 80 vCPU-minutes."]}}